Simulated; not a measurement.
{"formula": "Cu2ZnSiSe2S2", "space_group": "C2", "property": "point defect", "of": {"defect": "Si vacancy"}, "method": {"name": "HSE06 supercell at one k-point, with the atoms held where r²SCAN left them after a search in PBEsol, and corrected for its size", "program": "VASP 6.6.1, with our DFT code for the band gap and the permittivities, and pydefect 0.10.1 for the correction"}, "notes": ["Charges from +2 to −4 were calculated, in a supercell of 48 atoms whose images lie 10.1 Å apart. There, at one mean-value k-point, away from Γ, VASP relaxed 44 defect structures with PBEsol, and then, with r²SCAN, the best at each charge that the defect held. A relaxation stops, often at its first step in the second functional, once it is predicted to gain under 4 meV more in the first or 8 meV in the second, and that gain is counted. One that runs out of steps may have up to 50 meV left. The size correction (after Kumagai and Oba) uses a static permittivity of 9.2 to 10.2 by axis.", "The remaining notes are on the crystal's structure and ground state.", "r²SCAN puts Cu's and Ag's filled d levels too high, so such a compound's gap is typically 0.6 to 1.1 eV too narrow, and can close."], "caution": "Some of these results are doubtful; see the notes after them.", "structure": {"cell": {"a": 12.006, "b": 5.363, "c": 5.373, "beta": 116.04}, "sites": [["Cu", "4c", 0.2502, 0, 0.2811], ["Zn", "2a", 0, 0.4911, 0], ["Si", "2b", 0, 0.0148, 0.5], ["Se", "4c", 0.1277, 0.7682, 0.8631], ["S", "4c", 0.1204, 0.2381, 0.3859]], "relaxed_in": "r²SCAN", "starting_structure": "a calculated one from the Open Quantum Materials Database"}, "values": {"host_band_gap_eV": 2.06, "stable_charges": null, "transition_levels": [{"charges": "+2/+1", "above_valence_band_eV": 0.38, "below_conduction_band_eV": 1.68}, {"charges": "+1/-1", "above_valence_band_eV": 0.59, "below_conduction_band_eV": 1.47}, {"charges": "-1/-3", "above_valence_band_eV": null, "below_conduction_band_eV": null}, {"charges": "-3/-4", "above_valence_band_eV": 1.92, "below_conduction_band_eV": 0.14}]}, "ground_state": {"method": "r²SCAN", "program": "our DFT code", "energy_above_hull_meV_per_atom": 10, "magnetic_order": "none"}, "notes_on_the_results": {"notes": ["VASP then ran HSE06 on seven of the defect's structures and on the perfect cell, with the atoms held. Those are the states that were stable in r²SCAN or might become so, and the hybrid hasn't tested any other charge. The valence-band top is the perfect cell's highest level, moved by r²SCAN's step from its k-point to the true top, and the gap of 2.1 eV is HSE06's by our DFT code.", "At a charge of −2 it was run only without spin, between two states that have spin. So a lower state there may have been missed, and the level that skips it isn't settled.", "As the Fermi level rises through the gap, the defect's charge seems to go from +2 to +1, then −1, then −3, then −4. (+2/+1) lies 0.38 eV above the valence-band top and 1.68 eV below the conduction-band bottom. (+1/−1) lies 0.59 eV above the valence-band top and 1.47 eV below the conduction-band bottom. It takes more than one electron at once (negative U), and there the charge 0 lies 0.18 eV higher. (−1/−3) isn't settled, and came out 1.32 eV above the valence-band top and 0.73 eV below the conduction-band bottom. It takes more than one electron at once, but there the charge −2 lies 0.03 eV higher, so near that a negative U isn't shown. (−3/−4) lies 1.92 eV above the valence-band top and 0.14 eV below the conduction-band bottom.", "Counting from the valence-band top, the study from r²SCAN's energies, in the same gap, has (+2/+1) at 0.42 eV; (+1/−1) at 0.50 eV; (−1/−2) at 0.79 eV; (−2/−3) at 1.62 eV.", "At a charge of −4, its 2 nearest S (at first 2.16 Å away) move about 0.05 Å outwards, and its 2 nearest Se (at first 2.30 Å away) move about 0.05 Å inwards. At a charge of −3, with one unpaired electron and 40% of the atoms' spin on one Se, one S and one Cu, its 2 nearest S (at first 2.16 Å away) move about 0.05 Å outwards, and its 2 nearest Se (at first 2.30 Å away) move about 0.05 Å inwards. At a charge of −1, with three unpaired electrons and 63% of the atoms' spin on two Se, two S and four Cu, its 2 nearest S (at first 2.16 Å away) move about 0.05 Å outwards, and its 2 nearest Se (at first 2.30 Å away) move about 0.05 Å inwards. At a charge of +1, with one unpaired electron and 73% of the atoms' spin on two Se and two S, one Se atom nearby moves 2.3 Å, into the empty site, and then has 2 S at 2.37 to 2.46 Å and 1 Se at 2.54 Å. At a charge of +2, one Se atom nearby moves 2.2 Å, into the empty site, and then has 2 S at 2.31 Å and 1 Se at 2.50 Å.", "At a charge of −2 or above, the vacancy's holes can bond the anions around it in many ways. So further starting structures brought those anions together, or moved one towards the empty site. The most promising new structures, if any, were also relaxed in r²SCAN, and count where it finds them clearly lower. A still lower one isn't ruled out. That near the conduction-band bottom, and at so high a charge, (−3/−4) may not lie in the gap at all, given the error of the correction for the cell's size.", "Each charge's spin was chosen at a k-point that splits degenerate levels, and in PBEsol unless another came close there, so a higher one may be the true one. At a charge of +1 and +2 it has in effect become Se on Si's site beside a vacancy of Se. No barrier to that change was calculated, so a plain vacancy may persist, with other levels. Only the nearest neighbours are listed, so longer bonds may be left out."], "on_the_method": {"known_error": "This sort of defect wasn't checked systematically, but donors' levels deeper than 0.1 eV were 0.3 eV from measured ones on average, and anion vacancies' 0.5 eV."}}, "run_times": {"this_property": ["Our DFT code, r²SCAN single point (8 atoms, 60 k-points): 18 s on 4 vCPUs (AMD EPYC 7R13).", "Our DFT code, HSE06 single point with band energies (8 atoms, 5×5×5 k-mesh, bands at 2 k-points): 68 s on 16 vCPUs (AMD EPYC).", "Our DFT code, r²SCAN single point with band energies (8 atoms, 128 k-points, bands at 4 k-points): 18 s on 4 vCPUs (Intel Xeon 6975P-C).", "Our DFT code, r²SCAN DFPT Γ-point phonons, permittivity and Born charges with their ground state (8 atoms, 128 k-points, further k-points of its own for the field's response): 6 s on one H100 GPU.", "pydefect, finite-size charge corrections, 45 runs: 1 to 3 s each on 4 vCPUs, summing to 89 s.", "Its runs, timed or not, include those on the perfect crystal, and the semilocal search for the defect's structures."]}}